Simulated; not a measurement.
{"formula": "Mg2SnGeN4", "space_group": "Pmn2_1", "property": "point defect", "of": {"defect": "Sn vacancy"}, "method": {"name": "r²SCAN supercell at one k-point, searched from several starting structures in PBEsol, corrected for its size, and set against HSE06's band edges", "program": "VASP 6.6.1, with our DFT code for the band edges and the permittivity, and pydefect 0.10.1 for the correction", "known_error": "This sort of defect wasn't checked systematically, but donors' levels deeper than 0.1 eV were 0.4 eV from measured ones on average, and anion vacancies' 0.6 eV; formation energies were 0.5 eV off for Schottky and Frenkel pairs, nearly all in halides, and a like calculation of neutral oxygen vacancies was 0.8 eV off."}, "notes": ["Charges from +4 to −4 were calculated, in a supercell of 64 atoms whose images lie 10.3 Å apart. There, at one mean-value k-point, away from Γ, VASP relaxed 67 defect structures with PBEsol, and then, with r²SCAN, the best at each charge that the defect held. A relaxation stops, often at its first step in the second functional, once it is predicted to gain under 4 meV more in the first or 8 meV in the second, and that gain is counted. One that runs out of steps may have up to 50 meV left. The size correction (after Kumagai and Oba) uses a static permittivity of 7.9 to 9.9 by axis.", "The remaining notes are on the crystal's structure and ground state.", "The gap in r²SCAN is typically 20 to 30% too narrow, by our tests."], "caution": "Some of these results are doubtful; see the notes after them.", "values": {"host_band_gap_eV": 2.73, "stable_charges": [4, 3, 2, 1, 0, -1, -2], "further_charges_may_be_stable": true, "transition_levels": [{"charges": "+4/+3", "above_valence_band_eV": 0.22, "below_conduction_band_eV": 2.51}, {"charges": "+3/+2", "above_valence_band_eV": 0.66, "below_conduction_band_eV": 2.07}, {"charges": "+2/+1", "above_valence_band_eV": 1.51, "below_conduction_band_eV": 1.22}, {"charges": "+1/0", "above_valence_band_eV": 1.82, "below_conduction_band_eV": 0.91}, {"charges": "0/-1", "above_valence_band_eV": 2.1, "below_conduction_band_eV": 0.63}, {"charges": "-1/-2", "above_valence_band_eV": 2.12, "below_conduction_band_eV": 0.61}], "formation_energy_with_fermi_level_at_valence_band_top_eV": {"+4": 2.56, "+3": 2.78, "+2": 3.44, "+1": 4.95, "0": 6.77, "-1": 8.88, "-2": 11.0, "-3": 13.89, "-4": 17.07}, "formation_energy_with_fermi_level_in_mid_gap_eV": 6.17, "growth_for_these_energies": {"chemical_potentials_from_elements_at_0_K_eV": {"Sn": 0.0}, "in_equilibrium_with": ["the phases into which the crystal would decompose, in its place", "elemental Sn", "solid MgSnN₂ from the Materials Project", "solid Mg₃N₂ from the Materials Project"]}, "unpaired_electrons": {"+4": 0, "+3": 1, "+2": 0, "+1": 1, "0": 0, "-1": 3, "-2": 2}, "capture_of_a_carrier": {"charge_before": 1, "captures": "hole", "zero_phonon_line_eV": 1.51, "relaxation_energy_eV": 0.88, "mean_phonon_energy_meV": 43, "huang_rhys_factor": 20.4, "classical_barrier_to_nonradiative_capture_eV": 0.11, "emission_peak_if_radiative_eV": 0.63, "emission_width_at_300_K_eV": 0.56}}, "structure": {"cell": {"a": 6.532, "b": 5.856, "c": 5.329}, "sites": [["Mg", "4b", 0.249, 0.1658, 0], ["Sn", "2a", 0, 0.3462, 0.4962], ["Ge", "2a", 0, 0.6665, 0.9935], ["N", "2a", 0, 0.364, 0.1066], ["N", "2a", 0, 0.6693, 0.6445], ["N", "4b", 0.2337, 0.824, 0.1063]], "relaxed_in": "r²SCAN", "starting_structure": "a calculated one from the Alexandria database"}, "ground_state": {"method": "r²SCAN", "program": "our DFT code", "energy_above_hull_meV_per_atom": 19, "magnetic_order": "none"}, "notes_on_the_results": {"notes": ["Aligned by the mean electrostatic potential, HSE06's valence-band top lies 0.59 eV below r²SCAN's, and its conduction-band bottom 0.17 eV above r²SCAN's, whose gap is 1.97 eV with the supercell's settings. These values leave out spin–orbit coupling, which hardly changes the ground state's gap. Unless it is said below, a deep level stays put while those edges move, so its depth changes by that edge's shift.", "At a charge of −2, with two unpaired electrons and 83% of the atoms' spin on three N, its 4 nearest N (at first 2.05 to 2.09 Å away) move by 0.2 to 0.6 Å outwards. At a charge of −1, with three unpaired electrons and 83% of the atoms' spin on four N, its 4 nearest N (at first 2.05 to 2.09 Å away) move about 0.25 Å outwards. At a charge of 0, one N atom nearby moves 2.3 Å, into the empty site, and then has 2 N at 1.36 Å. At a charge of +1, with one unpaired electron and 55% of the atoms' spin on one Ge and one N, one N atom nearby moves 2.9 Å, into the empty site, and then has 2 N at 1.32 to 1.39 Å, while one other N atom moves 1.8 Å, and 4 atoms have between them formed 3 N–N bonds of 1.32 to 1.40 Å. At a charge of +2, one N atom nearby moves 2.9 Å, into the empty site, and then has 2 N at 1.32 to 1.40 Å, while one other N atom moves 1.8 Å, and 4 atoms have between them formed 3 N–N bonds of 1.32 to 1.40 Å.", "By these energies the crystal can't form from N₂ at 1000 K and 1 bar (−1.03 eV for N), so, of the growths that its competing phases allow, the one that needs the least of that gas is taken, whether or not it is the best. These energies put the crystal 19 meV per atom above its competing phases of other formulas, which is within the functional's error, so it is taken as level with them, which narrows the chemical potentials' range or fixes them.", "At a charge of +1 the defect can capture a hole from the valence-band top, which frees 1.51 eV. The atoms then move, by 3.4 amu^½ Å in mass-weighted distance, and give 0.88 eV to phonons, so the emission peaks at 0.63 eV. Of that relaxation, 0.15 eV is the correction for the cell's size, mostly for the ions' polarisation beyond it. The motion and its forces are only those within the cell. By the forces that set off that motion, the phonons' mean energy is 43 meV, and so the Huang–Rhys factor is 20. That makes the band 0.46 eV wide at half its height in the cold, and 0.56 eV at 300 K. The two states' parabolas cross 0.11 eV up, which is the classical barrier to capture without light. Any error in HSE06's gap passes into these energies. Stiff modes rule the phonons' mean energy, so the Huang–Rhys factor is a lower bound. The hole is taken from its band's edge, though by this method it first traps itself in this crystal, by perhaps 0.19 eV, which would lower the zero-phonon line by as much. In our tests in GaN, this method's emission peaks were 0.15 to 0.9 eV too low.", "At a charge of −2 or above, the vacancy's holes can bond the anions around it in many ways. So further starting structures brought those anions together, or moved one towards the empty site. The most promising new structures, if any, were also relaxed in r²SCAN, and count where it finds them clearly lower. A still lower one isn't ruled out. That near the valence-band top, and at so high a charge, (+4/+3) may not lie in the gap at all, given the error of the correction for the cell's size.", "With the Fermi level at the conduction-band bottom, Mg on Sn's site and a distant vacancy of Mg together cost 1.9 eV less, so there this vacancy may turn into such a pair.", "The size correction reaches 5.0 eV, so the energy at a charge of +4, −2, −3 and −4 is less sure. The level (+4/+3) lies inside r²SCAN's own valence band, and would leave the gap if it moved with that edge to HSE06's. By this method, the last hole at a charge of +4 is bound hardly more deeply, if at all, than one that traps itself in the perfect crystal, which gains perhaps 0.19 eV with its self-interaction avoided. So it may belong or pass to the host, and that charge may not be stable. The charge −1 is stable by only 0.01 eV, which is within this method's error, so it may not be stable at all. Its structure at a charge of +4 and +3 isn't described here, and may differ by bonds that are broken or made. Each charge's spin was chosen at a k-point that splits degenerate levels, and in PBEsol unless another came close there, so a higher one may be the true one. Only the nearest neighbours are listed, so longer bonds may be left out. HSE06 often makes so wide a gap too narrow, by a few tenths of an eV or, in the widest, by over 2 eV, so levels may lie further from one edge or both than is given, and one just inside the true gap may be missed. The edges' error also passes into the formation energies of charged states, and of those with a shallow or localised carrier."]}, "run_times": {"this_property": ["Our DFT code, r²SCAN single point (16 atoms, 48 k-points): 11 s on 4 vCPUs (AMD EPYC).", "Our DFT code, HSE06 single point with band energies (16 atoms, 54 k-points, bands at 2 k-points): 1.7 min on 16 vCPUs (AMD EPYC).", "Our DFT code, r²SCAN single point with band energies (16 atoms, 108 k-points, bands at 4 k-points): 14 s on 4 vCPUs (AMD EPYC).", "Our DFT code, r²SCAN DFPT Γ-point phonons, permittivity and Born charges with their ground state (16 atoms, 72 k-points, further k-points of its own for the field's response): 74 s on 16 vCPUs (AMD EPYC).", "pydefect, finite-size charge corrections, 72 runs: 2 to 4 s each on 4 vCPUs (Intel Xeon), summing to 3.0 min.", "Its runs, timed or not, include those on the perfect crystal, and any on an element, but not those behind its hull of competing phases."]}}